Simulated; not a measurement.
{"formula": "Cs2U3O8(TeO3)2", "space_group": "P-1", "property": "refractive index and optical absorption", "method": {"name": "r²SCAN with spin–orbit coupling, by independent particles, with the shift that would give HSE06's gap without the coupling, and without excitons, local fields or phonons", "program": "dft", "known_error": "In our tests it missed 15 measured gaps of compounds of Tl, Pb or Bi by 0.4 eV on average, mostly too low, and eight refractive indices were 4% too high."}, "notes": ["Each transition is smeared by 0.1 eV, which limits how well an onset is placed.", "The onsets share the error of HSE06's gap.", "The remaining notes are on the crystal's structure and ground state.", "Where empty 5f levels set the gap, that in r²SCAN can be far narrower than a hybrid functional's, and we haven't tested it against measurement.", "With spin–orbit coupling a gap in r²SCAN is usually too narrow, so it needn't be nearer the real one than the gap without."], "caution": "Some of these results are doubtful; see the notes after them.", "structure": {"cell": {"a": 7.017, "b": 7.662, "c": 8.616, "alpha": 110.48, "beta": 100.01, "gamma": 99.36}, "sites": [["Cs", "2i", 0.2964, 0.63, 0.1797], ["U", "1a", 0, 0, 0], ["U", "2i", 0.3983, 0.8213, 0.7713], ["Te", "2i", 0.1507, 0.3222, 0.4692], ["O", "2i", 0.033, 0.7722, 0.7461], ["O", "2i", 0.0388, 0.1898, 0.9199], ["O", "2i", 0.2013, 0.581, 0.4991], ["O", "2i", 0.3192, 0.9921, 0.0258], ["O", "2i", 0.3582, 0.2573, 0.3701], ["O", "2i", 0.3742, 0.0046, 0.6876], ["O", "2i", 0.3999, 0.6186, 0.8364]], "relaxed_in": "r²SCAN", "starting_structure": "a measured one from the Crystallography Open Database"}, "values": {"refractive_index_at_long_wavelengths": 1.83, "electronic_permittivity": 3.36, "refractive_index_at_589_nm": 1.87, "refractive_index_at_589_nm_by_polarisation": {"at 4° from c": 1.82, "at 47° from b": 1.87, "at 32° from a": 1.92}, "birefringence_at_long_wavelengths": 0.088, "birefringence_at_589_nm": 0.098, "abbe_number": 27, "onset_of_direct_absorption_at_1_per_μm_eV": 3.76, "onset_above_band_gap_eV": 0.19, "onset_of_direct_absorption_at_10_per_μm_eV": 4.33, "direct_absorption_at_589_nm_per_μm": 0, "efficiency_of_an_ideal_solar_cell_0.5_μm_thick_by_direct_absorption_percent": 0.4}, "ground_state": {"method": "r²SCAN", "program": "dft", "energy_above_hull_meV_per_atom": 0, "magnetic_order": "none"}, "notes_on_the_results": {"notes": ["Every transition is moved up by 1.75 eV, which without the coupling would make the least direct gap 4.04 eV, as in HSE06. The coupling narrows r²SCAN's least direct gap by 0.35 eV, to 1.94 eV, which the shift makes 3.69 eV. It narrows r²SCAN's band gap by 0.38 eV, and the same change turns the 3.95 eV in HSE06 into 3.57 eV.", "Some polarisation reaches 1 per μm at 3.71 eV, and at 4.82 eV all of them do, a spread of 1.11 eV. The first polarisation lies at 8° from a and the last at 24° from b, 89° apart.", "Up to 11 eV, the mean ε₂, smoothed, has peaks of 1.6 at 5.5 eV and 3.1 at 9.3 eV.", "Without the coupling, by the same functional and shift, absorption would reach 1 per μm at 4.14 eV, which is 0.19 eV above its band gap of 3.95 eV; the spread between polarisations would be 0.81 eV; the index at 589 nm would be 1.87; the Abbe number would be 28.4; a film's efficiency would be 0.0%.", "With an empty 5f shell, the real absorption can begin far under HSE06's gap. UO₃'s begins about 1 eV under it (Wei et al., Chem. Sci. 16, 6744, 2025), and uranyl salts absorb from 2.5 eV (Skrodzki et al., Sci. Rep. 8, 11629, 2018), though our HSE06 gives UO₂F₂ a gap of 5.0 eV. r²SCAN misplaces the f levels of uranium, so the transitions from or to them are unreliable.", "A uranyl group also absorbs light from about 2.5 eV (Skrodzki et al., 2018, Sci. Rep. 8, 11629), by an excitation within the group, which a band gap leaves out."]}, "run_times": {"this_property": ["r²SCAN single point (21 atoms, 36 k-points): 21 s on 16 vCPUs (AMD EPYC).", "HSE06 single point with band energies (21 atoms, 36 k-points, bands at 6 k-points): 3.8 min on 32 vCPUs (AMD EPYC).", "r²SCAN+SOC single point with band energies (21 atoms, 36 k-points, with a search for the band edges over many further k-points): 19 min on 16 vCPUs (AMD EPYC).", "r²SCAN+SOC single point with independent-particle optics (21 atoms, 36 k-points, 288-point k-mesh for the optics, 232 empty bands): 34 min on 32 vCPUs (AMD EPYC).", "r²SCAN single point with independent-particle optics, 2 runs (21 atoms, 116 empty bands): 4.8 min (45 k-points) and 12 min (36 k-points, 288-point k-mesh for the optics) on 16 vCPUs.", "Together these used 30 vCPU-hours."]}}